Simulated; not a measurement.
{"film": "porous organosilicate glass (SiCOH) with two methyl groups to three Si", "gas": "O₂", "method": "Plane-wave PAW DFT in VASP 6.6.1, at Γ, in fixed periodic cells with one neutral molecule or atom of the gas. The learned potential PET-MAD-S 1.6, with D3, proposed the sites and paths, and chose the optimiser's steps. It knows no spin, so it was shown N₂ in place of O₂. The search can therefore miss places where O₂ takes an electron from the film or reacts with it. Any structure here was then relaxed on r²SCAN+rVV10's own forces, with a cutoff of 400 eV and VASP's standard PAW datasets for most non-metals. Those settings also gave the vibrations, and leave multiple bonds such as N₂'s about 1% too long. Energies are single points at those structures, with more accurate datasets and a cutoff of 600 eV, in r²SCAN+rVV10, rev-vdW-DF2, PBE0-D3(BJ) and r²SCAN. The last lacks long-range dispersion, and any of them may prefer another site or path than the first's. O₂ is held in its triplet. Energies have no zero-point or thermal term, unless they say so.", "cells": "The film is modelled by 5 periodic cells, with no surface, which were chosen from 12 for a low energy and a wide gap. Each was built from chosen groups, with no dangling bond, by Wooten, Winer and Weaire's bond switching on our own rough springs, at a chosen 1.12 g/cm³ and around a pore about 1 nm wide, so its chemistry is assumed, and a deposited film has more defects. The learned potential PET-MAD-S 1.6 then relaxed each, with or without a brief anneal, and kept whichever of 50 or more local disturbances lowered it, and r²SCAN+rVV10 relaxed it to zero stress. This case tried 5 of them, with their atoms relaxed again in VASP.", "check_against_measurements": "This case has no verdict of its own. r²SCAN+rVV10's medians, with zero-point energy, were compared with measurements by marks that were set beforehand. Plain, melt-quenched amorphous SiO₂ passes, against silica glass. For He, Ne, H₂, O₂, Ar and N₂ the barriers to diffusion are off by 0.11 eV (14%) on average, and the permeabilities, at 200 to 1,000 °C, by a factor of 5. With Kr too, the permeabilities' activation energies are off by 0.16 eV (19%). Ar's barriers are too high, and O₂'s and N₂'s too low. SiO₂ of ordinary density that was built by bond switching is too open: its permeabilities are about 30 times too high, and their activation energies just miss their mark of 25%. A looser set of four barriers to diffusion, whose real films may differ from these cells, is off by 44%, and misses its mark of 35%. He's in amorphous ZrSiO₄ is within 1%, and water's is too low by under 10% in SiO₂ and by about a quarter in porous SiCOH, but H₂'s in hydrogenated carbon is six times too high. Against membranes that probably have pores or defects, with no mark, the activation energies of He and H₂ in SiC:H are six to eight times too high, and in the most methylated SiCOH, He's is about 20% too high and CO₂'s a third of the measured one. So a deposited film may pass a gas far more easily than these cells do.", "known_errors": "These are of the barrier to permeation in r²SCAN+rVV10, with percentages of the values' mean size. A case's cells scatter by 0.42 eV (37%) on average, as a standard deviation, so a median of five is itself rough. In cells of 22 films, nearly all of light elements, eight k-points or single points in a second code (our DFT code) each moved it by under 0.01 eV (under 1%) on average. Relaxing at the final settings moved it by 0.02 eV (1%), mostly through one cell that fell by a fifth. In the learned potential, eight copies of the cell with one molecule lowered it by 0.04 eV (3%) on average, and by up to 0.12 eV, in the 20 that converged. A harder search from another seed gave the same value, to 0.03 eV, in 24 of 28 cells, a lower one in two, a higher one in one, and no path in one. ", "film_alone": {"atoms_in_a_cell": {"Si": 27, "C": 18, "O": 45, "H": 54}, "density_g_per_cm3": 1.32, "median_gap_at_Γ_eV": {"r²SCAN+rVV10": 6.24, "rev-vdW-DF2": 5.26, "PBE0-D3(BJ)": 7.77, "r²SCAN": 6.38}}, "definitions": "A cell's path is the lowest that was found on which the gas can go on without end, in any one direction, through the periodic film. A window is a narrow place between two voids, and a top is a maximum of the energy along a path. The barrier to permeation is the highest top's energy minus the free gas's, and is negative where the whole path lies below that. The barrier to diffusion is that top's energy minus the cell's lowest site's, for a gas that has come to equilibrium among the sites. The gas has to stay whole, with no new covalent bond, though it may bind to a metal's ion, and H₂O, NH₃, HF and H₂ to any cation. Nothing here includes pinholes, cracks, grain boundaries, pores wider than a cell or transport after a reaction, any of which can carry far more in a real film. The potential searched the windows, dropping any hop in which the gas reacts, and it alone shows that a path joins up. DFT converged those of its tops that could be the highest, and their rivals, and then relaxed to both sides of the highest. A ring is a loop of the film's bonds at that top. The gas is followed in straight lines from the top to the minima on both sides, and may cross the smallest ring well before or after the top, which counts only if that ring is still whole. A larger ring is also named if one was found around the gas at the top. A top's lowest vibration is taken for the one along the path, and is left out. The gas's vibrations are harmonic, with the film held. One whose force constant is negative or under 0.05 eV/Å² is listed as soft, and is raised to that wherever it's used. The film's strain energy is that of its atoms as they stand, with the gas taken away, minus the relaxed film's. Two of the film's atoms count as bonded up to 0.33 Å beyond their covalent radii's sum, but not a metal to a metal, Si or Ge, nor two cations that only share an edge. A bond is listed as broken or made only if their distance also changes by more than 0.5 Å.", "cells_with_a_value": 5, "doubts": ["Some of these results are doubtful; see the notes after them."], "median_barrier_to_permeation_eV": {"r²SCAN+rVV10": -0.12, "rev-vdW-DF2": -0.12, "PBE0-D3(BJ)": -0.12, "r²SCAN": -0.04}, "methods_with_dispersion_agree_on_that": {"on_the_sign": true, "spread_eV": 0.0, "as_a_percent_of_r²SCAN+rVV10's": 0}, "median_barrier_to_diffusion_eV": {"r²SCAN+rVV10": 0.08, "rev-vdW-DF2": 0.07, "PBE0-D3(BJ)": 0.05, "r²SCAN": 0.03}, "r²SCAN+rVV10's_medians_with_the_gas's_zero-point_energy_eV": {"permeation": -0.12, "diffusion": 0.07}, "rough_permeability": {"about": "By transition-state theory at each cell's highest top alone: (kT/h) × (q_top/q_gas) × exp(−E/kT) × L²/(3V) ÷ RT. E is the barrier to permeation with no zero-point energy, L the path's repeat and V the cell's volume. q_top is the partition function of the gas's vibrations there, less the lowest, and q_gas the free ideal gas's in a unit volume, both from the bottoms of their wells. Every method takes r²SCAN+rVV10's vibrations. For a dilute gas, the flux through a film is this times the difference in pressure, divided by the thickness. It leaves out other paths and tops, tunnelling, the film's own motion and any change in the film on heating. It's therefore uncertain by a power of ten at best, and by many where the barrier is high, the film is cold or the cells differ. The barrier to diffusion is so low here that the gas would hardly hop, and this may be far too high.", "median_log10_of_mol_per_m_s_Pa": {"25 °C": {"r²SCAN+rVV10": -11.1, "rev-vdW-DF2": -11.2, "PBE0-D3(BJ)": -11.2, "r²SCAN": -12.8}, "200 °C": {"r²SCAN+rVV10": -11.6, "rev-vdW-DF2": -11.7, "PBE0-D3(BJ)": -11.7, "r²SCAN": -12.7}, "400 °C": {"r²SCAN+rVV10": -11.8, "rev-vdW-DF2": -11.8, "PBE0-D3(BJ)": -11.9, "r²SCAN": -12.6}}, "r²SCAN+rVV10's_in_each_cell": {"25 °C": [-11.5, -10.9, -11.1, -11.6, -10.5], "200 °C": [-11.9, -11.4, -11.6, -12.1, -11.3], "400 °C": [-12.0, -11.6, -11.8, -12.2, -11.6]}}, "by_cell": {"cell 1": {"search": "The potential tried 73 windows and relaxed 55 hops among 109 sites, in 24,215 force calls. The path repeats after 13.3 Å. DFT was run at 8 of its 9 tops, and at 4 of rival paths.", "highest_top": {"energy_above_the_free_gas_eV": {"r²SCAN+rVV10": -0.11, "rev-vdW-DF2": -0.11, "PBE0-D3(BJ)": -0.11, "r²SCAN": -0.02}, "r²SCAN+rVV10": {"it_is": "the highest of a few structures that were relaxed across the path, as no saddle converged near the proposed one", "zero-point_energy_above_the_free_gas's_eV": 0.01, "gas's_wavenumbers_per_cm": [30, 40, 40, 60, 1640], "gas's_bonds_Å": [1.224], "nearest_contacts_Å": "O···H 2.69, O···H 2.72, O···H 3.01, O···H 3.04, O···H 3.09, O···C 3.54", "gas's_Bader_charge": -0.01, "gas's_share_of_its_free_spin": 1.0, "from_its_centre_to_the_untouched_film's_nearest_atom_Å": 2.66, "film's_largest_move_Å": "H 0.19", "film's_strain_energy_eV": 0.0, "film's_bonds_changed": "none", "gas's_atoms_from_its_centre_Å": "O 0.15 -0.55 -0.23; O -0.15 0.55 0.23", "film's_atoms_within_4_Å_of_that_centre": "H -2.43 -0.89 -1.04; H -0.23 -1.89 2.07; H 1.99 0.98 -2.07; H 0.61 0.47 -3.06; H -3.13 0.61 1.04; C 1.58 0.98 -3.08; C -3.35 -0.63 -1.56; H -3.32 0.44 -1.79; C -0.19 -2.47 3.00"}}, "barrier_to_diffusion_eV": {"r²SCAN+rVV10": 0.13, "rev-vdW-DF2": 0.08, "PBE0-D3(BJ)": 0.05, "r²SCAN": 0.05}, "the_step_across_that_top_in_r²SCAN+rVV10": {"gas's_move_Å": 4.3, "film's_largest_move_Å": 0.1, "smallest_ring_found_that_the_gas_passes_through": "our search found none, but can miss a large one", "top_above_the_minima_on_its_two_sides,_at_the_relaxations'_settings_eV": [0.07, 0.02]}}, "cell 2": {"search": "The potential tried 74 windows and relaxed 75 hops among 85 sites, in 26,744 force calls. The path repeats after 13.3 Å. DFT was run at 7 of its 7 tops, and at 6 of rival paths.", "highest_top": {"energy_above_the_free_gas_eV": {"r²SCAN+rVV10": -0.14, "rev-vdW-DF2": -0.13, "PBE0-D3(BJ)": -0.12, "r²SCAN": -0.04}, "r²SCAN+rVV10": {"it_is": "the highest of a few structures that were relaxed across the path, as no saddle converged near the proposed one", "zero-point_energy_above_the_free_gas's_eV": 0.01, "gas's_wavenumbers_per_cm": ["soft", "soft", 40, 50, 1640], "gas's_bonds_Å": [1.224], "nearest_contacts_Å": "O···H 2.81, O···H 2.97, O···H 3.14, O···H 3.25, O···H 3.26, O···H 3.43", "gas's_Bader_charge": -0.01, "gas's_share_of_its_free_spin": 1.0, "from_its_centre_to_the_untouched_film's_nearest_atom_Å": 2.79, "film's_largest_move_Å": "H 0.13", "film's_strain_energy_eV": 0.0, "film's_bonds_changed": "none", "gas's_atoms_from_its_centre_Å": "O -0.53 -0.23 0.20; O 0.53 0.23 -0.20", "film's_atoms_within_4_Å_of_that_centre": "H -0.66 -1.87 -2.08; H 0.64 -0.72 2.88; H -1.39 2.61 -0.91; H -2.37 0.07 -2.46; H -0.09 3.43 -0.02; H 0.50 -1.26 -3.28; C -0.21 -2.07 -3.06; C -0.97 3.59 -0.65; H 0.49 0.86 3.67; C 1.08 -0.07 3.65; H 2.09 0.18 3.33; H -0.54 -3.21 2.23"}}, "barrier_to_diffusion_eV": {"r²SCAN+rVV10": 0.1, "rev-vdW-DF2": 0.07, "PBE0-D3(BJ)": 0.06, "r²SCAN": 0.05}, "the_step_across_that_top_in_r²SCAN+rVV10": {"gas's_move_Å": 3.0, "film's_largest_move_Å": 0.1, "smallest_ring_found_that_the_gas_passes_through": "our search found none, but can miss a large one", "top_above_the_minima_on_its_two_sides,_at_the_relaxations'_settings_eV": [0.01, 0.02]}}, "cell 3": {"search": "The potential tried 80 windows and relaxed 104 hops among 95 sites, in 37,414 force calls. The path repeats after 12.9 Å. DFT was run at 6 of its 7 tops, and at 10 of rival paths.", "highest_top": {"energy_above_the_free_gas_eV": {"r²SCAN+rVV10": -0.12, "rev-vdW-DF2": -0.12, "PBE0-D3(BJ)": -0.12, "r²SCAN": -0.04}, "r²SCAN+rVV10": {"it_is": "the highest of a few structures that were relaxed across the path, as no saddle converged near the proposed one", "zero-point_energy_above_the_free_gas's_eV": 0.01, "gas's_wavenumbers_per_cm": ["soft", "soft", 40, 50, 1640], "gas's_bonds_Å": [1.224], "nearest_contacts_Å": "O···H 2.84, O···H 3.00, O···H 3.03, O···H 3.49, O···H 3.53, O···H 3.54", "gas's_Bader_charge": -0.01, "gas's_share_of_its_free_spin": 1.0, "from_its_centre_to_the_untouched_film's_nearest_atom_Å": 3.0, "film's_largest_move_Å": "H 0.15", "film's_strain_energy_eV": 0.0, "film's_bonds_changed": "none", "gas's_atoms_from_its_centre_Å": "O 0.31 0.52 -0.08; O -0.31 -0.52 0.08", "film's_atoms_within_4_Å_of_that_centre": "H -2.41 0.69 -1.73; H -2.20 2.07 -0.65; H -0.39 2.82 1.44; H 1.21 -0.66 -3.23; C -2.92 1.55 -1.28; O -0.03 0.83 3.71; H -1.83 -1.76 -2.86; H -3.72 1.17 -0.64"}}, "barrier_to_diffusion_eV": {"r²SCAN+rVV10": 0.08, "rev-vdW-DF2": 0.04, "PBE0-D3(BJ)": 0.02, "r²SCAN": 0.01}, "the_step_across_that_top_in_r²SCAN+rVV10": {"gas's_move_Å": 2.5, "film's_largest_move_Å": 0.1, "smallest_ring_found_that_the_gas_passes_through": "our search found none, but can miss a large one", "top_above_the_minima_on_its_two_sides,_at_the_relaxations'_settings_eV": [0.02, 0.02]}}, "cell 4": {"search": "The potential tried 76 windows and relaxed 100 hops among 94 sites, in 35,331 force calls. The path repeats after 12.6 Å. DFT was run at 6 of its 6 tops, and at 10 of rival paths.", "highest_top": {"energy_above_the_free_gas_eV": {"r²SCAN+rVV10": -0.12, "rev-vdW-DF2": -0.1, "PBE0-D3(BJ)": -0.1, "r²SCAN": -0.04}, "r²SCAN+rVV10": {"it_is": "the highest of a few structures that were relaxed across the path, as no saddle converged near the proposed one", "zero-point_energy_above_the_free_gas's_eV": 0.01, "gas's_wavenumbers_per_cm": ["soft", 50, 50, 50, 1640], "gas's_bonds_Å": [1.224], "nearest_contacts_Å": "O···H 2.92, O···H 2.93, O···H 3.01, O···H 3.12, O···H 3.20, O···H 3.29", "gas's_Bader_charge": 0.0, "gas's_share_of_its_free_spin": 1.0, "from_its_centre_to_the_untouched_film's_nearest_atom_Å": 2.96, "film's_largest_move_Å": "H 0.08", "film's_strain_energy_eV": 0.0, "film's_bonds_changed": "none", "gas's_atoms_from_its_centre_Å": "O -0.42 -0.28 0.35; O 0.42 0.28 -0.35", "film's_atoms_within_4_Å_of_that_centre": "H -1.36 0.34 -2.65; H -1.49 2.52 -0.92; H -2.50 -0.63 -1.69; H 0.66 -2.73 -1.41; H 0.44 -1.65 -2.80; H -0.96 -2.45 -2.07; C 0.10 -2.58 -2.33; C -2.42 0.08 -2.52; H -0.02 3.33 -1.49; C -0.99 3.49 -1.01; H -2.95 0.99 -2.23; H -0.82 3.88 0.00"}}, "barrier_to_diffusion_eV": {"r²SCAN+rVV10": 0.08, "rev-vdW-DF2": 0.08, "PBE0-D3(BJ)": 0.06, "r²SCAN": 0.03}, "the_step_across_that_top_in_r²SCAN+rVV10": {"gas's_move_Å": 1.8, "film's_largest_move_Å": 0.1, "smallest_ring_found_that_the_gas_passes_through": "our search found none, but can miss a large one", "top_above_the_minima_on_its_two_sides,_at_the_relaxations'_settings_eV": [0.0, 0.01]}}, "cell 5": {"search": "The potential tried 75 windows and relaxed 62 hops among 75 sites, in 22,635 force calls. The path repeats after 17.5 Å. DFT was run at 13 of its 13 tops, and at 3 of rival paths.", "highest_top": {"energy_above_the_free_gas_eV": {"r²SCAN+rVV10": -0.18, "rev-vdW-DF2": -0.17, "PBE0-D3(BJ)": -0.14, "r²SCAN": -0.04}, "r²SCAN+rVV10": {"it_is": "the highest of a few structures that were relaxed across the path, as no saddle converged near the proposed one", "zero-point_energy_above_the_free_gas's_eV": 0.01, "gas's_wavenumbers_per_cm": ["soft", 50, 60, 60, 1630], "gas's_bonds_Å": [1.225], "nearest_contacts_Å": "O···H 2.75, O···H 2.78, O···H 2.86, O···H 2.91, O···H 3.02, O···H 3.20", "gas's_Bader_charge": -0.01, "gas's_share_of_its_free_spin": 1.0, "from_its_centre_to_the_untouched_film's_nearest_atom_Å": 2.62, "film's_largest_move_Å": "H 0.26", "film's_strain_energy_eV": 0.0, "film's_bonds_changed": "none", "gas's_atoms_from_its_centre_Å": "O 0.44 -0.41 -0.09; O -0.44 0.41 0.09", "film's_atoms_within_4_Å_of_that_centre": "H 0.45 0.76 2.70; H -1.26 -2.28 -1.16; H 0.74 2.07 -1.99; H -2.65 -0.69 1.53; H 1.22 -1.65 2.56; O -1.56 0.22 -2.98; H -2.62 -2.16 0.53; H -0.10 -2.47 -2.48; C -1.17 -2.50 -2.23; C -3.26 -1.36 0.92; H -3.63 -0.79 0.06; C 0.27 2.41 -2.91; H 3.82 -0.44 0.35; C 0.44 1.07 3.75; H 2.59 -2.40 1.72; H -3.59 1.28 -1.13"}}, "barrier_to_diffusion_eV": {"r²SCAN+rVV10": 0.04, "rev-vdW-DF2": 0.04, "PBE0-D3(BJ)": 0.03, "r²SCAN": 0.03}, "the_step_across_that_top_in_r²SCAN+rVV10": {"gas's_move_Å": 3.1, "film's_largest_move_Å": 0.1, "smallest_ring_found_that_the_gas_passes_through": "our search found none, but can miss a large one", "top_above_the_minima_on_its_two_sides,_at_the_relaxations'_settings_eV": [0.03, 0.03]}}}, "notes_on_the_results": {"doubts": ["The search in cell 3 stopped at its limit, so a lower path is more likely to have been missed there.", "The search in cell 4 stopped at its limit, so a lower path is more likely to have been missed there.", "The search in cell 5 stopped at its limit, so a lower path is more likely to have been missed there."]}, "run_times": ["r²SCAN+rVV10 relaxation and vibrations of the free gas, in VASP (2 atoms): 442 s on 16 vCPUs (AMD EPYC).", "single points in r²SCAN+rVV10, then rev-vdW-DF2, then r²SCAN, then PBE0-D3(BJ), in VASP, 16 runs (2 to 146 atoms): 340 to 5,076 s each on 16 vCPUs (AMD EPYC, Intel Xeon).", "r²SCAN+rVV10 relaxation of the film alone, in VASP, 5 runs (144 atoms): 348 to 709 s each on 16 vCPUs (AMD EPYC, Intel Xeon).", "the search for sites and paths with the learned potential PET-MAD-S 1.6, 5 runs (146 atoms): 4,374 to 10,008 s each on 16 vCPUs (AMD EPYC, Intel Xeon).", "r²SCAN+rVV10 relaxation of the gas at a site, in VASP, 20 runs (146 atoms): 441 to 4,112 s each on 16 vCPUs (AMD EPYC, Intel Xeon).", "r²SCAN+rVV10 search for the saddle at a top, in VASP, 73 runs (146 atoms): 1,135 to 16,206 s each on 16 vCPUs (AMD EPYC, Intel Xeon).", "r²SCAN+rVV10 relaxations from both sides of the highest top, in VASP, 5 runs (146 atoms): 2,120 to 4,688 s each on 16 vCPUs (AMD EPYC, Intel Xeon).", "single points in r²SCAN+rVV10, in VASP, 10 runs (144 atoms): 270 to 704 s each on 16 vCPUs (AMD EPYC, Intel Xeon).", "r²SCAN+rVV10 vibrations of the gas in the held film, in VASP, 10 runs (146 atoms): 1,397 to 2,403 s each on 16 vCPUs (AMD EPYC, Intel Xeon)."]}